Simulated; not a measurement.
{"material": "amorphous Ge₂₉Se₄₆S₂₅", "nominal_atomic_percent": {"Ge": 29.0, "S": 25.0, "Se": 46.0}, "how_its_cells_were_made": "A learned potential (a NEP) cooled 6 melts of about 100 atoms (starting temperature 1200 K) at 0.7 K/ps, under 0.3 GPa, and another, PET-MAD, annealed them. VASP, in r²SCAN+rVV10 without spin, then relaxed each glass's atoms and volume at 0 K. The melts were cooled under a load, which was chosen to bring six trial glasses near their measured densities. So fast a quench leaves more disorder than a real glass has, and the composition may really crystallise or unmix.", "cells": 6, "density": {"method": "The volume that VASP's r²SCAN+rVV10 gave after the learned potential's quench.", "known_error": "It was about 4% under the measured density in 32 chalcogenide glasses and films.", "g_per_cm3": 3.6}, "thermal_conductivity": {"method": "Calculated by the harmonic theory of Allen and Feldman, in r²SCAN+rVV10 without spin, by our plane-wave PAW DFT code. That relaxed each cell's atoms again at its volume, to 0.003 eV/Å, and found its force constants by perturbation theory, at 300 eV and Γ. They were interpolated to 4×4×4 wavevectors, with the long-ranged forces of the Born charges. A mode's diffusivity sums its couplings to the others by the heat flux, and we gave that sum's delta function a Gaussian's standard deviation of 0.48 to 0.5 meV, which is four spacings of the lower half of the modes. The modes have Bose–Einstein statistics, and the structure is frozen at every temperature. Anharmonicity, the long free paths of sound waves, any electrons' heat and a film's interfaces are left out.", "known_error": "It usually reads low, and it failed its check on changes. For about 35 chalcogenide glasses and films at room temperature, it gave a median of about 0.75 of the measured value, and 0.6 to 1.15 for eight in ten. Most bulk selenides read about 0.7, as did Ge₂Sb₂Te₅, the best-measured film, while one laboratory's films and two Te-rich glasses mostly read high. It followed the changes among bulk Ge–Ga–Se glasses, but among like tellurides it did worse than assuming none. Other temperatures are unchecked, and many such glasses soften or crystallise below 600 K.", "numerical_tests": "In tests on about ten chalcogenide cells, another k-point moved the value at 300 K by up to 4%, and the recommended 500 eV by about 1% at most. Leaving out the Born charges' forces lowered it by 2 to 6%. VASP's force constants, with our own sum, gave 7% more in one cell. Twice the atoms moved GeSe₂'s by −1 ± 3%.", "cautions": ["Some of these results are doubtful; see the notes after them."], "at_300_k_w_per_m_k": 0.144, "its_standard_error_over_the_cells": 0.002, "by_cell_at_300_k_w_per_m_k": {"1": 0.149, "2": 0.145, "3": 0.133, "4": 0.148, "5": 0.145, "6": 0.145}, "thermal_diffusivity_at_300_k_mm2_per_s": 0.114, "by_temperature_w_per_m_k": {"100 K": 0.126, "150 K": 0.135, "200 K": 0.14, "250 K": 0.142, "300 K": 0.144, "400 K": 0.145, "500 K": 0.146, "600 K": 0.147}, "notes_on_the_results": {"cautions": ["In cell 6, some interpolated modes away from Γ are imaginary, and are left out."]}}, "minimum_thermal_conductivity": {"method": "Cahill and Pohl's formula, for comparison, with the speeds of sound from Voigt's averages of VASP's r²SCAN+rVV10 elastic constants. For those a learned potential proposed how the ions follow a strain.", "known_error": "It reads high. For about 35 chalcogenides, the value at 300 K was a median 1.3 times the measured one, and 1.1 to 2.1 for eight in ten. Such cells' Young's moduli average about 14% under the measured ones, so the speeds are probably a little low.", "longitudinal_and_transverse_speeds_km_per_s": [2.26, 1.27], "at_300_k_w_per_m_k": 0.27, "at_high_temperature_w_per_m_k": 0.28}, "thermodynamics": {"method": "Our harmonic sums over the same r²SCAN+rVV10 modes of our DFT code, at constant volume.", "known_error": "They weren't checked against measurements. They leave out anharmonicity, expansion, the glass transition and the configurational entropy.", "heat_capacity_j_per_g_k": {"100 K": 0.23, "150 K": 0.287, "200 K": 0.32, "250 K": 0.339, "300 K": 0.35, "400 K": 0.363, "500 K": 0.369, "600 K": 0.373}, "vibrational_entropy_at_300_k_j_per_k_and_mole_of_atoms": 36.7, "zero_point_energy_mev_per_atom": 33.8}, "vibrations": {"method": "Our sums over the same harmonic r²SCAN+rVV10 modes and Allen–Feldman diffusivities of our DFT code, with the cells pooled. A participation ratio is 1 where all atoms share a mode's energy equally.", "known_error": "They weren't checked against measurements. In four cells of various glasses, VASP's wavenumbers agreed within about 5 cm⁻¹ (root mean square). So small a cell describes the lowest band poorly, and overstates a localised mode's participation ratio.", "columns": ["per cent of the modes", "their mean diffusivity in mm²/s", "per cent of the conductivity at 300 K", "their mean participation ratio at Γ", "per cent of the infrared intensity at Γ, by the Born charges of every cell"], "by_wavenumber_per_cm": {"0 to 50": [13.2, 0.322, 40.5, 0.41, 0.3], "50 to 100": [21.6, 0.171, 34.9, 0.41, 2.0], "100 to 150": [15.8, 0.092, 13.5, 0.33, 4.2], "150 to 200": [7.2, 0.041, 2.7, 0.17, 2.8], "200 to 250": [9.0, 0.014, 1.1, 0.11, 10.8], "250 to 300": [13.2, 0.036, 4.0, 0.15, 27.5], "300 to 350": [6.9, 0.021, 1.1, 0.08, 18.9], "350 to 400": [9.5, 0.029, 2.0, 0.07, 27.0], "400 to 450": [3.4, 0.009, 0.2, 0.04, 6.4], "450 to 500": [0.1, 0.0, 0.0, 0.02, 0.1]}}, "dielectric_response": {"method": "Perturbation theory in r²SCAN+rVV10 by our DFT code, on one shifted k-point, with the ions' part from the harmonic modes at Γ. One soft mode can dominate that part in a cell, so these are medians over every cell.", "known_error": "These weren't checked against measurements, and defect levels in a quenched cell's gap can inflate them. In 99 chalcogenide cells the electronic constant was a median 6% above that of a method in VASP, and the static one 9%.", "electronic_dielectric_constant": 5.49, "static_dielectric_constant": 7.4, "mean_born_charges_e": {"Ge": 2.43, "S": -1.26, "Se": -0.82}}, "run_times": ["r²SCAN+rVV10 relaxation, perturbation theory with a field and Allen–Feldman sums in our DFT code, 6 runs (100 atoms): 554 to 1,031 s each on 16 vCPUs (AMD EPYC, Intel Xeon)."]}